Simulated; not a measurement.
{"formula": "AgPSe2", "space_group": "P2_12_12_1", "property": "large polarons", "method": {"name": "r²SCAN+rVV10, by Fröhlich's model and Feynman's solution of it, from the band masses, the Born charges and the vibrations at Γ, with the response to a field in r²SCAN", "program": "dft", "known_error": "In our tests on six simple semiconductors and halides, the electrons' coupling lay within 20% of the value that follows from measurements in five (listed by Devreese, arXiv:cond-mat/0004497) and was half of it in CuCl (whose measured phonon we took from memory), and holes, edges of d or f bands and compounds of Pb, Bi or Po weren't tested."}, "notes": ["Spin–orbit coupling is left out. Where an edge is made of the levels of Se, other than s levels, it can change that carrier's mass severalfold, and the other values change with the mass.", "Masses are in electron masses, at the polar phonons' energy from each band edge, and α is the Fröhlich coupling. The model leaves out short-range forces, which can trap a carrier whatever its α.", "Here k is in the reciprocal vectors of the cell that is given.", "The remaining notes are on the crystal's structure and ground state.", "r²SCAN+rVV10 puts Cu's and Ag's filled d levels too high, so such a compound's gap is typically 0.6 to 1.1 eV too narrow, and can close."], "caution": "Some of these results are doubtful; see the notes after them.", "structure": {"cell": {"a": 4.744, "b": 6.946, "c": 12.394}, "sites": [["Ag", "4a", 0.0852, 0.0732, 0.3229], ["P", "4a", -0.0296, 0.8025, 0.6015], ["Se", "4a", 0.1618, 0.047, 1.0067], ["Se", "4a", 0.1666, 0.632, 0.7378]], "relaxed_in": "r²SCAN+rVV10", "starting_structure": "a calculated one from the Alexandria database"}, "values": {"electron_frohlich_coupling": null, "electron_polaron_binding_meV": null, "electron_polaron_mass_m_e": null, "hole_frohlich_coupling": null, "hole_polaron_binding_meV": null, "hole_polaron_mass_m_e": null, "mean_longitudinal_polar_phonon_meV": null}, "ground_state": {"method": "r²SCAN+rVV10", "program": "dft", "energy_above_hull_meV_per_atom": 117, "magnetic_order": "none"}, "notes_on_the_results": {"notes": ["A polar vibration is so soft that the coupling depends on small errors in the forces. The lowest polar one lies at 34 cm⁻¹, and its kinetic energy is 68% Ag and 30% Se. Adding (2.5 meV)² to the square of each vibration's energy changes the coupling by more than our limit of 8%.", "ε∞ is 7.74 and ε₀ is 9.72, and 1/ε∞ − 1/ε₀, as a mean over directions, is 0.0261. The longitudinal polar modes that screen most lie between 7 and 44 meV. One mean stands for them only roughly. Of all this, only ε∞ counts as a value.", "Electrons, at Γ: the conductivity mass is 0.96, and α uses ⟨√m⟩² = 1.1, over 2 bands. Summed over the polar modes, α is 0.82, and with a mean phonon of 18 meV the length √(ħ/2mω) is 13.5 Å. The polaron is bound by 15.0 meV, and its mass is 1.2. With the band's anisotropy, the coupling is taken to add to the polaron's mass as α = 1.07 would in a round band. By direction and band, the masses run from about 0.37 to 4.2 or more, so one mass stands for them only roughly. None of these numbers for the electrons counts as a value, since they rest on that soft vibration.", "Holes, at a point near k = (0.4, 0, 0): the conductivity mass is 0.58, and α uses ⟨√m⟩² = 0.66. Summed over the polar modes, α is 0.63, and with a mean phonon of 18 meV the length √(ħ/2mω) is 17.9 Å. The polaron is bound by 11.5 meV, and its mass is 0.66. With the band's anisotropy, the coupling is taken to add to the polaron's mass as α = 0.72 would in a round band. By direction and band, the masses run from about 0.32 to 1.6 or more, so one mass stands for them only roughly. None of these numbers for the holes counts as a value, since they rest on that soft vibration.", "The lowest vibration at Γ, at 19 cm⁻¹, is too near zero to tell whether the crystal would distort.", "With so narrow a calculated gap, ε∞ and a light band's mass can be far off, and the polarons' values with them.", "The remaining notes are on the crystal's structure and ground state.", "The crystal's relaxation moved far from the starting structure."]}, "run_times": {"this_property": ["r²SCAN+rVV10 finite-difference Γ-point phonons with their ground state (16 atoms, 40 k-points): 3.4 min on 16 vCPUs (Intel Xeon).", "r²SCAN DFPT permittivity and Born charges with their ground state (16 atoms, 40 k-points, further k-points of its own for the field's response): 83 s on 16 vCPUs (Intel Xeon).", "r²SCAN+rVV10 single point with band energies, 2 runs (16 atoms, 24 k-points): 9 s (bands at 56 k-points) and 31 s (bands at 98 k-points) on 16 vCPUs.", "Together these used 87 vCPU-minutes."]}}